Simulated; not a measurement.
{"formula": "TiAuGa", "space_group": "F-43m", "property": "relaxed structure and formation energy", "method": {"name": "r²SCAN", "program": "our DFT code", "known_error": "On alloys and other crystals with few anions or none in our tests, it missed measured formation enthalpies by 0.05 eV per atom and volumes by 1.5% on average. Its competing phases and elements may have used any of our builds. Put on one zero, their energies agreed within 0.13 meV per atom in nine of ten, but about one magnetic run in fifty ended in another state."}, "notes": ["A learned potential took the relaxation's first steps, and DFT finished it. No distortion of lower symmetry was looked for, except any that an order of spins or orbitals brings, so the crystal may be unstable against one.", "The values with spin–orbit coupling rest on a further run, with no atom moved. All the others leave it out. In our tests on six compounds, our DFT code and VASP differed by 0.01 eV per atom on average in the coupling's effect on the formation energy.", "The hull is built from a list of measured and predicted phases of these elements, in the same method. Most of those were relaxed by a learned potential and then loosely by DFT, which in a few left the potential's cell as it was.", "In our tests the cohesive energies of 22 transition metals missed by 0.4 eV per atom on average, and a compound carries its elements' errors in proportion.", "The formation energy is relative to ω-Ti (lower in r²SCAN than its usual form), fcc Au and α-Ga.", "In an intermetallic compound, boride, carbide or silicide of a transition metal, the gap in r²SCAN can be too wide as well as too narrow.", "With spin–orbit coupling a gap in r²SCAN is usually too narrow, so it needn't be nearer the real one than the gap without."], "values": {"formation_energy_eV_per_atom": -0.473, "energy_above_hull_meV_per_atom": 17, "cohesive_energy_eV_per_atom": 4.12, "band_gap_eV": 0.75, "gap_is_direct": false, "least_direct_gap_eV": 1.14, "density_g_per_cm3": 9.44, "volume_Å3_per_atom": 18.44, "magnetic_order": "none", "formation_energy_with_spin_orbit_eV_per_atom": -0.518, "band_gap_with_spin_orbit_eV": 0.64, "least_direct_gap_with_spin_orbit_eV": 0.98, "dimensions_of_bonding": 3, "is_polar": false, "nearest_neighbours_Å": {"Au–Ga": 2.62, "Ti–Au": 2.62}, "neighbours": {"Ti": "4 Au at 2.62 Å and 6 Ga at 3.02 Å", "Au": "4 Ga at 2.62 Å and 4 Ti at 2.62 Å", "Ga": "4 Au at 2.62 Å and 6 Ti at 3.02 Å"}, "lowest_mixture_of_other_formulas": [{"formula": "TiGa2", "space_group": "I4_1/amd", "share_of_atoms": 0.5, "formation_energy_eV_per_atom": -0.483, "structure_is_from": "the Materials Project"}, {"formula": "TiAu2", "space_group": "Cmcm", "share_of_atoms": 0.5, "formation_energy_eV_per_atom": -0.489, "structure_is_from": "our own calculations"}], "energy_above_that_mixture_meV_per_atom": 14}, "structure": {"cell": {"a": 6.049}, "sites": [["Ti", "4a", 0, 0, 0], ["Au", "4c", 0.25, 0.25, 0.25], ["Ga", "4b", 0.5, 0.5, 0.5]], "relaxed_in": "r²SCAN", "before_relaxation": {"source": "a calculated one from the Alexandria database", "space_group": "F-43m", "cell": {"a": 6.101}, "sites": [["Ti", "4a", 0, 0, 0], ["Au", "4c", 0.25, 0.25, 0.25], ["Ga", "4b", 0.5, 0.5, 0.5]]}}, "notes_on_the_results": {"notes": ["The crystal lies 17 meV per atom above another structure of this formula, one from our own calculations in space group P6_3mc. That structure has a formation energy of −0.489 eV per atom and 16.7 Å³ per atom, and is listed with 6 atoms in its primitive cell. On its own mesh of k-points, that structure's gap is zero in r²SCAN.", "No moments survive from a start with parallel spins.", "The band gap is indirect, from Γ to X. The least direct gap lies at X."]}, "run_times": {"relaxation_and_ground_state": ["The learned potential PET-MAD, first guess at the structure, which DFT may not use (3 atoms): 11 s on 4 vCPUs (Intel Xeon).", "Our DFT code, r²SCAN single point, 4 runs (3 atoms): from 5 s (9×9×9 k-mesh) to 7 s (864 k-points) on 4 vCPUs (AMD EPYC), summing to 23 s.", "Our DFT code, r²SCAN relaxation (3 atoms, 7×7×7 k-mesh, 5 steps): 6 s on 4 vCPUs (AMD EPYC).", "Our DFT code, r²SCAN single point with band energies, 2 runs (3 atoms, 432 k-points): 4 s (bands at 13 k-points) and 7 s (bands at 84 k-points) on 4 vCPUs (AMD EPYC).", "Our DFT code, r²SCAN+SOC single point with band energies, 2 runs (3 atoms, 6×6×6 k-mesh): 6 s (bands at 10 k-points) and 7 s (with a search for the band edges over many further k-points) on 4 vCPUs (AMD EPYC).", "Together these used 4.3 vCPU-minutes."]}}